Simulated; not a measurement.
{"material": "GaN with Y on 41.7% of the cation sites, stress-free", "wanted": "its permittivity, stiffness and piezoelectric constants", "series": ["GaN with 20 X on cation sites, in a cell of 48 formula units, stress-free: the element X changes", "GaN with n Y on cation sites, in a cell of 48 formula units, stress-free: the number n changes"], "method": "Plane-wave PAW DFT in our DFT code, at 0 K, in a neutral periodic cell of 48 formula units, Ga28Y20N48, with a smooth cutoff centred at 570 eV (510 in HSE06). Structures were searched with the learned potential PET-MAD, and relaxed on the forces of r²SCAN+rVV10. The cations are in one fixed quasi-random arrangement. The cell's a and c are relaxed, and it keeps its hexagonal shape. Values in r²SCAN, PBEsol, LDA and HSE06 are each relaxed again in that functional, on its own lattice. Gaps are between the last filled and the first empty level on four k-points that include Γ, after a search for lower electronic states. Optical permittivities and Born charges are by perturbation theory, on k-points that our DFT code refines. The ions' harmonic response, the stiffness and the Berry phases are by finite differences on a shifted 2×2×2 k-mesh, and in HSE06 on those four points.", "definitions": "Permittivities are relative and at fixed strain, stiffnesses are at fixed field, and piezoelectric constants are the proper ones. All are those of one domain, with no part from moving walls, hopping defects or a change of phase. Axis 3 is c, from a cation to the anion that it bonds along c, and the tensors are averaged about it. d33f = e33/C33 and e31f = e31 − e33·C13/C33 are a clamped film's, kt² = e33²/(e33² + ε₀·ε33·C33), and the sound speed is the longitudinal one at open circuit. The effective polar frequency is that at which one vibration with all the Born charges' strength would give the ions' part of the permittivity. The shifts are means along axis 3, for a field or a strain along it, and linearity is tested only there. Coordinations are Hoppe's effective ones.", "known_errors": ["Mean errors of r²SCAN+rVV10 against measurements at room temperature, with marks that were set beforehand: undoped wurtzites' stiffness, 5% on 15 values (mark 10%); undoped wurtzites' piezoelectric constants, 17% on 6 values (mark 20%); undoped wurtzites' static permittivity, 8% on 5 values (mark 15%); d33 in wurtzite alloys other than AlScN, 57% on 4 values (mark 30%), which misses; their gain in d33, 37% on 6 changes with doping (mark 50%); wurtzites' optical permittivity, 12% on 11 values (mark 10%) and 37% on 5 changes with doping (mark 50%), which misses.", "For GaN alone, the sizes were off by these amounts: static permittivity +0 to +1% (2 values); stiffness −2 to +5% (5 values); optical permittivity +1% (1 value).", "Most alloys' measured values are films' or resonators', and laboratories differ by up to about half, so that error may not all be the method's. Strained films, GaN's piezoelectric constants and hosts other than AlN, GaN and ZnO weren't checked against measurements.", "Against denser k-meshes, in three alloys, the semilocal permittivities, stiffnesses and e33 moved by 0.2% at most, and the shears' e by under 2%.", "In 8 polar cells VASP, along our DFT code's patterns of shifts, differed on average by 12.6% in the ions' part of ε33, 1.2% in e33 and 0.3% in C33.", "In 12 nitride alloys, the standard deviation between two or three quasi-random arrangements was 0 to 8% in e33, 1 to 12% in d33f and 0 to 5% in ε33."], "phases": {"wurtzite": {"static_permittivity_33": {"r²SCAN+rVV10": 15.26, "r²SCAN": 15.32, "PBEsol": 16.04, "LDA": 15.6, "HSE06": 14.81}, "static_permittivity_11": {"r²SCAN+rVV10": 12.17, "r²SCAN": 12.3, "PBEsol": 12.7, "LDA": 12.36, "HSE06": 11.7}, "optical_permittivity_33": {"r²SCAN+rVV10": 6.13, "r²SCAN": 6.1, "PBEsol": 6.75, "LDA": 6.64, "HSE06": 5.67}, "optical_permittivity_11": {"r²SCAN+rVV10": 6.12, "r²SCAN": 6.09, "PBEsol": 6.69, "LDA": 6.62, "HSE06": 5.64}, "e33_C_per_m2": {"r²SCAN+rVV10": 2.07, "r²SCAN": 1.98, "PBEsol": 2.07, "LDA": 2.14, "HSE06": 2.03}, "e31_C_per_m2": {"r²SCAN+rVV10": -0.67, "r²SCAN": -0.63, "PBEsol": -0.64, "LDA": -0.69, "HSE06": -0.63}, "e15_C_per_m2": {"r²SCAN+rVV10": -0.37, "r²SCAN": -0.34, "PBEsol": -0.35, "LDA": -0.38, "HSE06": -0.33}, "d33_pm_per_V": {"r²SCAN+rVV10": 24.9, "r²SCAN": 23.2, "PBEsol": 26.6, "LDA": 27.1, "HSE06": 23.2}, "d31_pm_per_V": {"r²SCAN+rVV10": -10.8, "r²SCAN": -10.0, "PBEsol": -11.3, "LDA": -11.6, "HSE06": -9.8}, "d15_pm_per_V": {"r²SCAN+rVV10": -6.5, "r²SCAN": -5.9, "PBEsol": -6.4, "LDA": -6.8, "HSE06": -5.3}, "d33f_pm_per_V": {"r²SCAN+rVV10": 11.2, "r²SCAN": 10.78, "PBEsol": 11.87, "LDA": 11.65, "HSE06": 10.98}, "e31f_C_per_m2": {"r²SCAN+rVV10": -1.99, "r²SCAN": -1.87, "PBEsol": -1.99, "LDA": -2.11, "HSE06": -1.9}, "thickness_coupling_kt2_percent": {"r²SCAN+rVV10": 14.6, "r²SCAN": 13.6, "PBEsol": 14.7, "LDA": 15.3, "HSE06": 14.5}, "C33_GPa": {"r²SCAN+rVV10": 185, "r²SCAN": 184, "PBEsol": 174, "LDA": 184, "HSE06": 184}, "C11_GPa": {"r²SCAN+rVV10": 213, "r²SCAN": 211, "PBEsol": 207, "LDA": 218, "HSE06": 220}, "C12_GPa": {"r²SCAN+rVV10": 122, "r²SCAN": 117, "PBEsol": 118, "LDA": 126, "HSE06": 119}, "C13_GPa": {"r²SCAN+rVV10": 118, "r²SCAN": 114, "PBEsol": 114, "LDA": 122, "HSE06": 115}, "C44_GPa": {"r²SCAN+rVV10": 57, "r²SCAN": 58, "PBEsol": 55, "LDA": 56, "HSE06": 62}, "sound_speed_along_c_km_per_s": {"r²SCAN+rVV10": 6.26, "r²SCAN": 6.23, "PBEsol": 6.07, "LDA": 6.18, "HSE06": 6.26}, "gap_eV": {"r²SCAN+rVV10": 2.11, "r²SCAN": 2.13, "PBEsol": 1.72, "LDA": 1.84, "HSE06": 2.91}, "lattice_constants_A": {"r²SCAN+rVV10": [3.459, 5.321], "r²SCAN": [3.466, 5.341], "PBEsol": [3.457, 5.315], "LDA": [3.426, 5.266], "HSE06": [3.464, 5.329]}, "what_explains_them_in_r²SCAN+rVV10": {"c_over_a": 1.538, "mean_u": 0.3935, "least_and_most_buckling_of_a_column_A": [0.31, 0.76], "volume_per_cation_site_A3": 27.57, "density_g_per_cm3": 5.524, "by_element": {"Ga": {"coordination": 3.9, "bond_A": 1.981, "bader_charge_e": 1.6, "born_charge_11_33_e": [2.74, 2.78], "shift_against_N_pm_per_MV_per_cm": 0.33, "shift_against_N_pm_per_percent_of_strain": 0.83}, "Y": {"coordination": 4.0, "bond_A": 2.236, "bader_charge_e": 1.97, "born_charge_11_33_e": [3.16, 3.4], "shift_against_N_pm_per_MV_per_cm": 0.6, "shift_against_N_pm_per_percent_of_strain": 2.51}, "N": {"coordination": 3.6, "bond_A": 2.048, "bader_charge_e": -1.75, "born_charge_11_33_e": [-2.92, -3.04]}}, "largest_shear_stress_that_the_held_shape_leaves_GPa": 1.0, "effective_polar_frequency_11_33_per_cm": [461, 391], "ions'_part_of_the_permittivity_33": {"linear": 9.14, "between fields of ±1 MV/cm": 9.14}, "with_the_ions_clamped": {"e33_C_per_m2": -0.76, "C33_GPa": 310}, "ions'_part_of_e33_C_per_m2": {"linear": 2.83, "between strains of ±0.5%": 2.83}}}}, "changes": {"from": "GaN, stress-free", "the wurtzite phase's static permittivity along c": {"r²SCAN+rVV10": 4.72, "r²SCAN": 4.69, "PBEsol": 4.85, "LDA": 4.9, "HSE06": 4.53, "methods_agree_on_the_sign": "yes"}, "the wurtzite phase's e33, in C/m²": {"r²SCAN+rVV10": 1.28, "r²SCAN": 1.25, "PBEsol": 1.32, "LDA": 1.33, "HSE06": 1.26, "methods_agree_on_the_sign": "yes"}, "the wurtzite phase's d33 with its plane clamped, in pm/V": {"r²SCAN+rVV10": 9.24, "r²SCAN": 8.96, "PBEsol": 9.91, "LDA": 9.67, "HSE06": 9.06, "methods_agree_on_the_sign": "yes"}, "the wurtzite phase's thickness coupling kt², in %": {"r²SCAN+rVV10": 13.0, "r²SCAN": 12.2, "PBEsol": 13.2, "LDA": 13.6, "HSE06": 12.9, "methods_agree_on_the_sign": "yes"}, "the wurtzite phase's C33, in GPa": {"r²SCAN+rVV10": -219, "r²SCAN": -215, "PBEsol": -208, "LDA": -225, "HSE06": -217, "methods_agree_on_the_sign": "yes"}}, "r²SCAN+rVV10_structure_of_the_wurtzite_phase": {"cell_A": [[10.378, 0.0, 0.0], [0.0, 11.984, 0.0], [0.0, 0.0, 10.642]], "fractional_positions": {"Ga": "0.0002 0.0071 0.9879; 0.1682 0.2379 0.9936; 0.9898 0.0101 0.5075; 0.1426 0.2563 0.5101; 0.9924 0.1700 0.7541; 0.1570 0.4098 0.7540; 0.9907 0.6676 0.2648; 0.1516 0.9213 0.2584; 0.9867 0.4930 0.5182; 0.9923 0.6707 0.7444; 0.1578 0.9206 0.7484; 0.3357 0.1760 0.2627; 0.5043 0.4076 0.2668; 0.5176 0.2485 0.5088; 0.5007 0.7518 0.0000; 0.5224 0.9230 0.2547; 0.5055 0.9095 0.7513; 0.8352 0.2503 0.9925; 0.6823 0.0017 0.5110; 0.8350 0.2509 0.5184; 0.6788 0.1639 0.7480; 0.8306 0.4150 0.7518; 0.6592 0.4930 0.9976; 0.8421 0.9079 0.2571; 0.6860 0.4997 0.5099; 0.8320 0.7423 0.5085; 0.6745 0.6667 0.7581; 0.8443 0.9197 0.7412", "Y": "0.0059 0.1511 0.2456; 0.1563 0.4075 0.2430; 0.9914 0.4941 0.9756; 0.1439 0.7664 0.0138; 0.1450 0.7614 0.4881; 0.3335 0.9980 0.0114; 0.5038 0.2531 0.9971; 0.3382 0.0076 0.4703; 0.3253 0.1589 0.7293; 0.5119 0.4184 0.7291; 0.3363 0.4967 0.0027; 0.3369 0.6762 0.2469; 0.3253 0.4892 0.4896; 0.5208 0.7571 0.5040; 0.3252 0.6778 0.7522; 0.6797 0.9970 0.9826; 0.6723 0.1605 0.2593; 0.8305 0.4186 0.2548; 0.8303 0.7547 0.9874; 0.6713 0.6635 0.2375", "N": "0.9983 0.9775 0.1729; 0.1835 0.2311 0.1790; 0.9877 0.1696 0.4569; 0.1319 0.4091 0.4502; 0.9997 0.0090 0.6901; 0.1399 0.2564 0.6921; 0.9989 0.1689 0.9426; 0.1674 0.3933 0.9425; 0.9962 0.5227 0.1844; 0.1487 0.7597 0.2342; 0.9766 0.6486 0.4509; 0.1397 0.9440 0.4345; 0.9956 0.4994 0.7083; 0.1410 0.7627 0.7007; 0.9975 0.6678 0.9232; 0.1544 0.9355 0.9298; 0.3412 0.0044 0.2317; 0.4912 0.2514 0.2114; 0.3297 0.1980 0.4568; 0.5288 0.4094 0.4602; 0.3356 0.9710 0.6882; 0.5197 0.2345 0.6929; 0.3259 0.1675 0.9355; 0.5092 0.4237 0.9326; 0.3458 0.4890 0.2288; 0.5077 0.7742 0.1881; 0.3347 0.6745 0.4612; 0.5338 0.9326 0.4357; 0.3116 0.4937 0.7054; 0.5223 0.7496 0.7090; 0.3320 0.6815 0.9746; 0.5029 0.9021 0.9329; 0.6860 0.9849 0.1935; 0.8410 0.2497 0.1759; 0.6795 0.1646 0.4676; 0.8340 0.4083 0.4667; 0.6750 0.9973 0.6993; 0.8342 0.2515 0.7017; 0.6840 0.1728 0.9330; 0.8088 0.4064 0.9363; 0.6459 0.4843 0.1823; 0.8514 0.7556 0.1976; 0.6867 0.6525 0.4454; 0.8390 0.9138 0.4490; 0.6934 0.5146 0.6923; 0.8317 0.7539 0.6969; 0.6512 0.6543 0.9491; 0.8595 0.9250 0.9198"}}, "run_times": ["one phase's search with PET-MAD, and its r²SCAN+rVV10 relaxations in our DFT code (96 atoms): 269 s on 4 vCPUs (AMD EPYC).", "one phase's search with PET-MAD, and its r²SCAN+rVV10 relaxations in our DFT code (96 atoms): 219 s on 8 vCPUs (Intel Xeon).", "r²SCAN+rVV10 relaxations and responses to fields and strains, for 1 phase, in our DFT code (96 atoms): 140 s on one H200.", "the phases relaxed again in r²SCAN, in our DFT code, with steps from PET-MAD (96 atoms): 65 s on 4 vCPUs (AMD EPYC).", "r²SCAN relaxations and responses to fields and strains, for 1 phase, in our DFT code (96 atoms): 91 s on one H200.", "the phases relaxed again in PBEsol, in our DFT code, with steps from PET-MAD (96 atoms): 59 s on 4 vCPUs (AMD EPYC).", "PBEsol relaxations and responses to fields and strains, for 1 phase, in our DFT code (96 atoms): 78 s on one H200.", "the phases relaxed again in LDA, in our DFT code, with steps from PET-MAD (96 atoms): 57 s on 4 vCPUs (AMD EPYC).", "LDA relaxations and responses to fields and strains, for 1 phase, in our DFT code (96 atoms): 72 s on one H100.", "HSE06 relaxations and responses to fields and strains, for 1 phase, in our DFT code (96 atoms): 273 s on one H200."]}